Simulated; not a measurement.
{"formula": "Li2MnTiSe4", "space_group": "P2/m", "property": "Bader charges", "method": {"name": "r²SCAN, with Bader's analysis of the density", "program": "our DFT code", "known_error": "In our tests on over 100 crystals, our DFT code's and VASP's mean charges of an element differed by 0.01 e in the median, and by about 0.3 e at most, in perchlorates, where our DFT code's match a calculation with all the electrons."}, "notes": ["A Bader charge is not an oxidation state: in a salt it's usually smaller, and in an alloy it also counts how the atoms share the space.", "Our own script averages the atoms' charges, and gives any maximum of the density on a bond between two like atoms of a non-metal or metalloid to those atoms.", "Electrons between the atoms, as in an electride, count as an atom's unless the density has a maximum there.", "The remaining notes are on the crystal's structure and ground state.", "Without a U, r²SCAN can turn an insulating sulfide or selenide with moments into a metal, as r²SCAN did GaV₄S₈ in our tests, though most such metals had no gap in HSE06 either.", "r²SCAN can give a metal moments that are too large, or that the real one lacks, and can choose the wrong order."], "values": {"mean_charges_e": {"Li": 0.9, "Mn": 1.2, "Ti": 1.74, "Se": -1.19}, "mean_basin_volumes_Å3": {"Li": 3.8, "Mn": 11.7, "Ti": 10.0, "Se": 31.2}}, "structure": {"cell": {"a": 6.583, "b": 3.711, "c": 6.687, "beta": 109.21}, "sites": [["Li", "1a", 0, 0, 0], ["Li", "1e", 0.5, 0.5, 0], ["Mn", "1f", 0, 0.5, 0.5], ["Ti", "1g", 0.5, 0, 0.5], ["Se", "2m", 0.2503, 0, 0.7304], ["Se", "2n", 0.2656, 0.5, 0.2633]], "relaxed_in": "r²SCAN", "starting_structure": "a calculated one from the Alexandria database"}, "ground_state": {"method": "r²SCAN", "program": "our DFT code", "energy_above_hull_meV_per_atom": 17, "magnetic_order": "ferromagnetic"}, "run_times": {"this_property": ["Our DFT code, r²SCAN single point with Bader charges (8 atoms, 640 k-points, spin-polarised): 69 s on 16 vCPUs (Intel Xeon)."]}}